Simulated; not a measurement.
{"formula": "Co3Zn", "space_group": "P4/mmm", "property": "magnetic ground state among collinear orders", "method": {"name": "r²SCAN", "program": "dft", "known_error": "On metals of V to Ni other than oxides and halides in our tests, it told rightly whether a magnet has a net moment or is an antiferromagnet in 82 of 96, made strong magnets' net moments 14% too large on average, and gave moments to 13 of 22 that have no magnetic order. Its competing phases and elements may have used any of our builds. Put on one zero, their energies agreed within 0.13 meV per atom in nine of ten, but about one magnetic run in fifty ended in another state."}, "notes": ["The moments are spins alone, and a site's is that within a sphere whose radius is about 0.4 of its atom's shortest bond.", "A label such as Co1 counts that element's sites, in the structure's order.", "Moments that are too large can reverse the polarisation's sign, as they do in iron.", "r²SCAN puts the magnetic metals Cr, Fe and Co too low in energy beside many of their compounds, so one that has been made can seem unstable, most of all where that element is among its competing phases.", "In our tests r²SCAN made most magnetic metals' net moments too large, a few by over half. A weak moment can be several times too large, and even a large one may not be real."], "caution": "Some of these results are doubtful; see the notes after them.", "structure": {"cell": {"a": 2.545, "c": 7.058}, "sites": [["Co", "1a", 0, 0, 0], ["Co", "2h", 0.5, 0.5, 0.2371], ["Zn", "1b", 0, 0, 0.5]], "relaxed_in": "r²SCAN", "starting_structure": "a calculated one from the Alexandria database"}, "values": {"magnetic_order": "ferromagnetic", "kind_of_order_is_decided_in_this_method": true, "net_moment_μB_per_formula_unit": 5.22, "magnetisation_T": 1.33, "site_moments_μB": {"Co1": 1.95, "Co2": 1.81, "Zn": -0.05}, "spin_polarisation_at_fermi_level_percent": -51, "list_of_orders": [{"order": "parallel spins", "energy_meV_per_magnetic_atom": 0}, {"order": "spins opposed in none of the Co1–Co2 pairs at 2.46 Å, none of the Co1–Co1 pairs at 2.54 Å and all of the Co2–Co2 pairs at 3.73 Å", "energy_meV_per_magnetic_atom": 1.5}, {"order": "spins opposed in half of the Co1–Co2 pairs at 2.46 Å, none of the Co1–Co1 pairs at 2.54 Å and all of the Co2–Co2 pairs at 3.73 Å", "energy_meV_per_magnetic_atom": 168}, {"order": "spins opposed in all of the Co1–Co2 pairs at 2.46 Å, none of the Co1–Co1 pairs at 2.54 Å and none of the Co2–Co2 pairs at 3.73 Å", "energy_meV_per_magnetic_atom": 279}]}, "ground_state": {"method": "r²SCAN", "program": "dft", "energy_above_hull_meV_per_atom": 41}, "notes_on_the_results": {"notes": ["By their coarse meshes of k-points, the list's energies can be several meV off.", "The polarisation is averaged over about 0.1 eV, and is negative since it favours the minority spin.", "This is the lowest state found from 15 collinear starts. The list's distances and energies, per Co, are from rougher runs with fewer k-points, on the structure relaxed from parallel spins. With the two compared states relaxed and with the full k-points, the best other state lies 4.3 meV per Co higher. The list leaves out further states, from +182 up."]}}